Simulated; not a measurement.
{"formula": "C6H6N10O8", "space_group": "P-1", "property": "orbital make-up of the electronic states", "method": {"name": "r²SCAN+rVV10, with Löwdin's projections of the states", "program": "our DFT code", "known_error": "In our tests on 61 crystals, our DFT code and VASP agreed within 0.05 eV on a centre and 1 point on a share nine times in ten, but another choice of orbitals often changes a share by 10 to 60% of itself, and typically moves a centre by 0.1 eV, or by 0.3 for an early metal's d and 0.7 for a metal's p."}, "notes": ["Our DFT code projects the states on free atoms' orbitals, made orthogonal by Löwdin's method, and our own script averages over energy, so counts and shares are approximate.", "A shell's centre is the mean energy of the middle 80% of its filled states, over all its element's atoms, and its marks are the means around their 10% and 90% points. Its count includes its share of the bonds, so a formally empty shell has one too.", "What a shell has below the lowest energy that is counted, as in the 2s bands of N, O and F, is left out, so its count can be short.", "Energies are from the valence-band top, and states are counted down to −12 eV. A shell may have gaps between its marks, so its centre is a mean and needn't be a level. Weight in a distant band can pull a mark far out, and the centre too.", "The shares of the highest filled and the lowest empty state are means over any states that are degenerate with them. Those within 0.3 eV can differ, since a flatter band nearby can outweigh that state.", "The rest of the states lies in shells that aren't named, such as most elements' outer s, or in no orbital, as between the atoms."], "caution": "The crystal's structure or ground state is in some doubt; see the notes after the results.", "values": {"filled_shells": {"C 2p": {"electrons_per_atom": 2.2, "centre_eV": -5.31, "lower_mark_eV": -9.7, "upper_mark_eV": -1.0}, "H 1s": {"electrons_per_atom": 0.5, "centre_eV": -7.7, "lower_mark_eV": -9.6, "upper_mark_eV": -6.2}, "O 2p": {"electrons_per_atom": 4.4, "centre_eV": -3.7, "lower_mark_eV": -8.6, "upper_mark_eV": -1.5}, "N 2p": {"electrons_per_atom": 2.8, "centre_eV": -6.37, "lower_mark_eV": -9.4, "upper_mark_eV": -1.5}}, "shares_within_0.3_eV_of_the_valence_band_top_percent": {"N 2p": 51, "C 2p": 31, "O 2p": 16, "the rest": 2}, "shares_within_0.3_eV_of_the_conduction_band_bottom_percent": {"O 2p": 45, "N 2p": 41, "C 2p": 12, "the rest": 3}, "shares_of_the_highest_filled_state_percent": {"N 2p": 50, "C 2p": 32, "O 2p": 16, "the rest": 2}, "shares_of_the_lowest_empty_state_percent": {"N 2p": 44, "O 2p": 43, "C 2p": 10, "the rest": 3}}, "structure": {"cell": {"a": 7.011, "b": 8.555, "c": 10.664, "alpha": 99.29, "beta": 106.33, "gamma": 102.78}, "sites": [["C", "2i", 0.0015, 0.0774, 0.3715], ["C", "2i", 0.0509, 0.0757, 0.7197], ["C", "2i", 0.1549, 0.7753, 0.1703], ["C", "2i", 0.1622, 0.6158, 0.1786], ["C", "2i", 0.2173, 0.79, 0.0585], ["C", "2i", 0.2194, 0.1314, 0.3997], ["H", "2i", 0.0622, 0.7351, 0.5203], ["H", "2i", 0.2756, 0.9053, 0.6156], ["H", "2i", 0.3842, 0.6302, 0.8773], ["H", "2i", 0.4028, 0.5504, 0.7253], ["H", "2i", 0.398, 0.4164, 0.1331], ["H", "2i", 0.4593, 0.2561, 0.1884], ["O", "2i", 0.0152, 0.5763, 0.3396], ["O", "2i", 0.141, 0.3865, 0.2613], ["O", "2i", 0.2167, 0.0543, 0.0511], ["O", "2i", 0.2699, 0.3146, 0.8617], ["O", "2i", 0.2818, 0.3637, 0.5553], ["O", "2i", 0.2992, 0.9095, 0.8984], ["O", "2i", 0.3839, 0.155, 0.7363], ["O", "2i", 0.4566, 0.6919, 0.4962], ["N", "2i", 0.104, 0.5205, 0.2662], ["N", "2i", 0.1214, 0.8498, 0.5816], ["N", "2i", 0.1278, 0.9008, 0.2602], ["N", "2i", 0.2251, 0.5456, 0.0813], ["N", "2i", 0.2451, 0.1892, 0.7769], ["N", "2i", 0.2461, 0.9262, -0.001], ["N", "2i", 0.2573, 0.6513, 0.0071], ["N", "2i", 0.2913, 0.0263, 0.3323], ["N", "2i", 0.3587, 0.2768, 0.4912], ["N", "2i", 0.4807, 0.6272, 0.8188]], "relaxed_in": "r²SCAN+rVV10", "starting_structure": "a measured one from the Crystallography Open Database"}, "ground_state": {"method": "r²SCAN+rVV10", "program": "our DFT code", "energy_above_hull_meV_per_atom": 600, "magnetic_order": "none"}, "notes_on_the_results": {"notes": ["The remaining notes are on the crystal's structure and ground state.", "In our tests on crystals of molecules, so narrow a gap in r²SCAN+rVV10 was typically 25 to 40% narrower than HSE06's, which may itself be too narrow."]}, "run_times": {"this_property": ["Our DFT code, r²SCAN+rVV10 single point with density of states (60 atoms, 36 k-points, 378-point k-mesh for the density of states): 9.8 min on 16 vCPUs (Intel Xeon)."]}}